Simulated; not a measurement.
{"formula": "Li7NbO6", "space_group": "R3", "property": "quasiparticle band gap", "method": {"name": "G₀W₀ from r²SCAN, without phonons or spin–orbit coupling, but for the values that name the coupling", "program": "dft", "known_error": "In our tests on 47 oxides of early transition metals, G₀W₀ from r²SCAN was nearly always too wide: by 0.3 eV on average against ten band gaps, and by 1.2 against 37 edges of absorption. With Ti, V or Cr that is probably partly because our basis is incomplete."}, "notes": ["For the gap with spin–orbit coupling, each band edge is moved as the coupling moves it in r²SCAN.", "Excitons absorb light below this gap: by some tens of meV in a covalent semiconductor, by up to several tenths of an eV in an oxide, and by 1 to 4 eV where molecular ions or separate groups, such as NO₂⁻ or VO₄³⁻, hold them.", "The DFT code gives the quasiparticle levels, and our own scripts extrapolate them in plane waves and k-points and interpolate them onto a denser mesh of k-points.", "Coordinates of k are in the reciprocal axes of the conventional cell."], "values": {"band_gap_eV": 6.37, "gap_type": "indirect", "valence_top_at": "Γ", "conduction_bottom_at": "zone-boundary point k = (0.5, 0, 0.5)", "least_direct_gap_eV": 6.59, "least_direct_gap_at": "near k = (0.08, 0.43, 0.51)", "numerical_error_eV": 0.08, "quasiparticle_weight_at_valence_top": 0.77, "quasiparticle_weight_at_conduction_bottom": 0.8, "gap_between_the_same_states_in_r²SCAN_eV": 4.27, "gap_between_the_same_states_with_bare_exchange_eV": 14.9, "band_gap_with_spin_orbit_eV": 6.36, "least_direct_gap_with_spin_orbit_eV": 6.58}, "structure": {"cell": {"a": 5.516, "c": 14.576}, "sites": [["Li", "3a", 0, 0, 0], ["Li", "9b", 0.0065, 0.3886, 0.4619], ["Li", "9b", 0.0151, 0.7278, 0.5645], ["Nb", "3a", 0, 0, 0.3477], ["O", "9b", 0.0486, 0.6771, 0.095], ["O", "9b", 0.0549, 0.3531, 0.932]], "relaxed_in": "r²SCAN", "starting_structure": "a calculated one from the Materials Project"}, "ground_state": {"method": "r²SCAN", "program": "dft", "energy_above_hull_meV_per_atom": 39, "band_gap_eV": 4.27, "magnetic_order": "none"}, "notes_on_the_results": {"notes": ["On 50 k-points, with the screening and the empty bands cut off at 100 eV, G₀W₀'s gap is an unconverged 6.13 eV. Extrapolating the mesh, from 16 and 50 points, changes that by −0.01 eV. Extrapolating the basis, by runs with harder PAW files and cutoffs of up to 260 eV on a coarser mesh, and by a remainder that is fitted to higher cutoffs in small cells, changes it by +0.25 eV. An edge lies between the mesh's points, where the correction is interpolated. The numerical error is about ±0.08 eV, mostly from the basis.", "Spin–orbit coupling changes r²SCAN's gap by under 0.02 eV."]}, "run_times": {"this_property": ["G₀W₀@r²SCAN quasiparticle energies with their ground state, 6 runs (14 atoms): from 6 s (4 k-points, 326 bands, 100 eV screening cutoff) to 28 s (50 k-points, 326 bands, 100 eV screening cutoff) on 4 vCPUs (Intel Xeon), summing to 74 s.", "r²SCAN single point with band energies, 2 runs (14 atoms, 4×4×4 k-mesh): 6 s (bands at 8 k-points) and 6 s (bands at 1 k-point) on 4 vCPUs (Intel Xeon).", "r²SCAN+SOC single point with band energies (14 atoms, 4×4×4 k-mesh, with a search for the band edges over many further k-points): 3 s on 16 vCPUs (AMD EPYC).", "Together these used 6.5 vCPU-minutes."]}}